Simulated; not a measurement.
{"formula": "N2S3Cl2", "space_group": "P2_1", "property": "spin–orbit splittings at the band edges", "method": {"name": "r²SCAN with spin–orbit coupling", "program": "dft", "known_error": "In our tests on 11 semiconductors with no atom heavier than tellurium, r²SCAN's split-off energies were typically 5% under the measured ones (in Carrier and Wei, arXiv:cond-mat/0403409), while its gaps are usually too narrow, and its spin splittings have had only one test against measurement (Sakano et al., arXiv:1205.3005)."}, "notes": ["The bands, and so the gap, were made self-consistent with spin–orbit coupling, with no atom moved.", "Coordinates of k are in the reciprocal axes of the conventional cell."], "caution": "The crystal's structure or ground state is in some doubt; see the notes after the results.", "structure": {"cell": {"a": 5.421, "b": 8.609, "c": 6.47, "beta": 103.62}, "sites": [["N", "2a", 0.2399, 0, 0.4788], ["N", "2a", 0.256, 0.2921, 0.4563], ["S", "2a", 0.1155, 0.2619, 0.2108], ["S", "2a", 0.1492, 0.0129, 0.2306], ["S", "2a", 0.3187, 0.1571, 0.6187], ["Cl", "2a", 0.1048, 0.6345, 0.2137], ["Cl", "2a", 0.492, 0.9763, 0.0951]], "relaxed_in": "r²SCAN+rVV10", "starting_structure": "a calculated one from the Materials Project"}, "values": {"r²SCAN_gap_without_the_coupling_eV": 1.71, "r²SCAN_gap_with_the_coupling_eV": 1.71, "valence_top_at": "near k = (0.04, 0, −0.02)", "conduction_bottom_at": "near k = (0.51, 0, −0.26)", "valence_spin_splitting_meV": 2, "valence_spin_splitting_coefficient_α_eV_Å": "under 0.05", "conduction_spin_splitting_meV": 1}, "ground_state": {"method": "r²SCAN+rVV10", "program": "dft", "energy_above_hull_meV_per_atom": 297, "magnetic_order": "none"}, "notes_on_the_results": {"notes": ["Without the coupling, neither edge is a threefold level that lies clear of the other bands, so no split-off energy is given.", "Spins at the valence edge: the band's two branches lie 2.5 meV apart. The edge lies 0.049 Å⁻¹ from Γ, where time reversal makes them meet, and under 1 meV higher than the band there. Near Γ they have no splitting that is linear in k, or one with a coefficient under 0.05 eV Å. The fit gives about 0.025, which is too small to be resolved here.", "Spins at the conduction edge: the band's two branches lie 1.4 meV apart. The edge is a valley away from the k-points at which time reversal makes them meet, so it has no linear coefficient.", "The remaining notes are on the crystal's structure and ground state.", "In our tests on crystals of molecules, so narrow a gap in r²SCAN+rVV10 was typically 25 to 40% narrower than HSE06's, which may itself be too narrow."]}, "run_times": {"this_property": ["r²SCAN single point, 2 runs (14 atoms): 17 s (36 k-points) and 41 s (120 k-points) on 4 vCPUs (Intel Xeon).", "r²SCAN single point with band energies (14 atoms, 36 k-points, bands at 98 k-points): 19 s on 16 vCPUs (Intel Xeon).", "r²SCAN single point with band energies, 3 runs (14 atoms, 36 k-points): from 15 s (bands at 15 k-points) to 32 s (bands at 36 k-points) on 4 vCPUs (Intel Xeon), summing to 76 s.", "r²SCAN+SOC single point with band energies (14 atoms, 36 k-points, with a search for the band edges over many further k-points): 31 s on 16 vCPUs (AMD EPYC).", "Together these used 22 vCPU-minutes."]}}